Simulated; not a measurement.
{"material": "I4/mcm CuAl₂(101) on P4/mbm V₃B₂(100)", "family": "joints between two conductors", "design": {"substrate": "V3B2", "film": "CuAl2", "fit": 1}, "method": "One abrupt interface between two stoichiometric slabs in vacuum, at 0 K, with the film strained to the substrate. Indices are on the axes of each space group's standard setting. Each crystal was relaxed beforehand in r²SCAN+rVV10 in VASP. The learned potential PET-MAD ranked its faces and endings, and with D3 chose the arrangement, and but for magnetic metals and some other magnets set the film's thinning and inner displacements and each slab's far face, which DFT holds as they are. r²SCAN+rVV10 in our DFT code (PAW, 480 eV, dipole correction) relaxed up to 6 Å on each side of the interface, and the same atoms of each slab alone, for up to three pairs of endings. The values are those of the pair with the highest work of separation less the cost of its two cuts, which is the potential's less what the bare slabs gain in DFT.", "check_against_measurements": {"summary": "The works were compared with published values for 30 pairs. The 6 pairs of solid elements, whose values rest on estimated surface energies, were 0.27 J/m² off (root mean square), but the 24 of a metal on a carbide, nitride or boride, mostly measured as liquid drops and then raised by 28% (the median by which the solid metals' calculated surface energies exceed their liquids' measured surface tensions), were 1.3 J/m² too high on average, and their differences hardly beat predicting none (1.15 against 1.26 J/m²). The work functions of 41 faces, nearly all of elements, were 0.31 eV off, and 0.11 eV too low on average. Works between other compounds, and the distance, are unchecked. About a fifth of the library was added after this comparison: most of its magnets, ordered alloys and semimetals, every crystal of over 24 atoms, and those with Pr, Nd or a noble gas.", "properties": {"work of separation": {"bar": "missed, with an error in a change of 1.18 J/m², against a bar of 0.45 and 1.44 for predicting no change", "least_change_taken_as_resolved": "1.45 J/m²"}, "contact potential": {"bar": "missed, with an error in a change of 0.41 eV, against a bar of 0.30 and 0.82 for predicting no change", "least_change_taken_as_resolved": "0.45 eV"}}}, "warnings": ["Nothing tests how far the two crystals would react in time, or whether this interface could be grown. Other faces, endings or oxygen contents can give very different values."], "caution": "Some of these results are doubtful; see the notes after them.", "substrate": {"formula": "V3B2", "space_group": "P4/mbm", "lattice_lengths_A": [5.698, 5.698, 3.003], "face": "(100)", "cells_in_the_ending": 1, "outer_planes_before_relaxing": "V, B at 0.6 Å, V at 1.0 Å, V at 1.8 Å", "on_the_relaxed_bare_face": "each element's outermost atom lies at a depth of 0.0 Å for V and 0.7 Å for B", "bare_work_function_eV": 3.61}, "film": {"formula": "CuAl2", "space_group": "I4/mcm", "lattice_lengths_A": [5.99, 5.99, 4.791], "face": "(101)", "cells_in_the_ending": 1, "outer_planes_before_relaxing": "Al, Cu at 0.3 Å, Al at 0.7 Å, Al at 1.9 Å", "on_the_relaxed_bare_face": "each element's outermost atom lies at a depth of 0.0 Å for Al and 0.3 Å for Cu", "note": "The lattice lengths are the unstrained crystal's, and the bare levels the strained film's.", "bare_work_function_eV": 4.69}, "fit": "3 cells of CuAl₂(101) on 4 of V₃B₂(100), with [010] along [001], in 68.4 Å² and 143 atoms; the film is strained by +0.2% and −0.9% in the plane and +0.6% along its normal", "values": {"work_of_separation_J_per_m2": 4.07, "shortest_distance_across_A": 2.14, "contact_potential_eV": 1.08}, "standard_errors": {}, "definitions": {"work_of_separation_J_per_m2": "The energy to part the interface into two relaxed slabs, with the film still strained.", "shortest_distance_across_A": "The shortest distance between an atom of the substrate and one of the film.", "contact_potential_eV": "The film's work function less the substrate's, on the bare faces that join."}, "search": ["the learned potential PET-MAD, with D3's dispersion, relaxed 48 placings of 3 pairs of endings, and has a work of separation of 4.44 J/m² for this one", "V₃B₂ ends, before relaxing and in one cell of its face, in V, B at 0.6 Å, V at 1.0 Å, V at 1.8 Å", "CuAl₂ ends, before relaxing and in one cell of its face, in Al, Cu at 0.3 Å, Al at 0.7 Å, Al at 1.9 Å"], "other_endings": ["in the same DFT with V₃B₂ ending in V, B at 0.4 Å, V at 1.0 Å, B at 1.6 Å, which ranks 0.19 J/m² behind: contact potential +0.48 eV and work of separation 3.97 J/m², with a bare work function of 4.21 eV for V₃B₂ and Cu–B nearest across (its joined cell's furthest atom, of Al, moved 1.81 Å; less sure, for a rearranged joined cell)", "in the same DFT with V₃B₂ ending in B, V at 0.4 Å, V at 1.2 Å, B at 1.6 Å, which ranks 0.47 J/m² behind: contact potential +0.00 eV and work of separation 3.61 J/m², with a bare work function of 4.68 eV for V₃B₂ and Cu–B nearest across (its joined cell's furthest atom, of Cu, moved 1.51 Å; less sure, for a rearranged joined cell and the start of a reaction or of mixing)"], "bonding": "shortest distance across 2.14 Å (Al–B, the film's atom first); contacts within 1.17 times their covalent radii and 0.7 Å of both atoms' shortest: Al–B 11.7 per nm² at 2.14–2.29 Å, Cu–B 1.5 per nm² at 2.22 Å, Al–V 33.6 per nm² at 2.42–3.14 Å, Cu–V 13.2 per nm² at 2.61–3.15 Å", "structure": {"cell_A": [[-6.005, 0.0, 0.0], [-3.003, -11.396, 0.0], [0.0, 0.0, 38.4]], "symbols": "B V V B V B V V B V B V V B V B V V B V B V V B V B V V B V B V V B V B V V B V B V V B V B V V B V B V V B V B V V B V B V V B V B V V B V B V V B V B V V B V Al Cu Al Al Cu Al Al Cu Al Al Cu Al Al Cu Al Al Cu Al Al Cu Al Al Cu Al Al Cu Al Al Cu Al Al Cu Al Al Cu Al Al Cu Al Al Cu Al Al Cu Al Al Cu Al Al Cu Al Al Cu Al Al Cu Al Al Cu Al Al Cu Al", "substrate_atoms": 80, "positions_from_the_learned_potential_A": [[-6.01, -3.43, 7.56], [-4.5, -1.95, 7.79], [-4.51, -4.72, 8.48], [-6.0, -0.68, 8.9], [-6.0, -2.85, 9.6], [-6.01, -5.06, 10.13], [-4.5, -1.0, 10.58], [-4.5, -3.87, 11.38], [-6.0, -2.21, 11.77], [-6.0, -5.69, 12.38], [-6.01, -3.48, 13.0], [-4.5, -1.82, 13.39], [-4.51, -4.7, 14.16], [-6.02, -0.61, 14.59], [-6.03, -2.85, 15.14], [-6.02, -5.05, 15.83], [-4.51, -1.01, 16.21], [-4.5, -3.86, 16.78], [-6.01, -2.29, 17.24], [-6.01, -5.11, 18.27], [-3.0, -3.43, 7.56], [-1.5, -1.95, 7.79], [-1.5, -4.72, 8.48], [-3.0, -0.68, 8.9], [-3.0, -2.85, 9.6], [-3.0, -5.06, 10.13], [-1.5, -1.0, 10.58], [-1.5, -3.87, 11.38], [-3.0, -2.21, 11.77], [-3.0, -5.69, 12.38], [-3.0, -3.48, 13.0], [-1.5, -1.81, 13.39], [-1.5, -4.7, 14.16], [-3.0, -0.59, 14.61], [-3.0, -2.84, 15.16], [-3.0, -5.06, 15.81], [-1.52, -1.0, 16.26], [-1.53, -3.84, 16.85], [-3.03, -2.24, 17.3], [-3.03, -5.31, 18.15], [-6.01, -9.12, 7.56], [-4.5, -7.64, 7.79], [-4.51, -10.41, 8.48], [-6.0, -6.38, 8.9], [-6.0, -8.55, 9.6], [-6.01, -10.76, 10.13], [-4.5, -6.7, 10.58], [-4.5, -9.57, 11.38], [-6.0, -7.91, 11.77], [-6.0, -11.39, 12.38], [-6.0, -9.17, 13.04], [-4.5, -7.53, 13.42], [-4.5, -10.36, 14.25], [-6.01, -6.34, 14.61], [-5.99, -8.53, 15.29], [-5.99, -10.74, 15.97], [-4.5, -6.63, 16.29], [-4.46, -9.53, 17.14], [-5.97, -7.83, 17.43], [-3.26, -0.2, 18.3], [-3.0, -9.12, 7.56], [-7.51, -7.64, 7.79], [-7.51, -10.41, 8.48], [-3.0, -6.38, 8.9], [-3.0, -8.55, 9.6], [-3.0, -10.76, 10.13], [-7.51, -6.7, 10.58], [-7.51, -9.57, 11.38], [-3.0, -7.91, 11.77], [-3.0, -11.39, 12.38], [-3.0, -9.18, 13.04], [-7.5, -7.53, 13.42], [-7.5, -10.37, 14.24], [-3.0, -6.35, 14.61], [-3.0, -8.52, 15.28], [-3.0, -10.72, 15.9], [-7.49, -6.63, 16.29], [-7.5, -9.49, 17.09], [-3.01, -7.79, 17.36], [-5.83, -0.21, 17.96], [-4.67, -1.03, 30.84], [-5.98, -10.71, 30.64], [-1.95, -1.61, 30.28], [-3.96, -3.05, 29.07], [-5.97, -9.12, 28.71], [-6.97, -11.39, 28.35], [-2.01, -1.46, 27.19], [-2.98, -3.79, 26.83], [-5.01, -9.91, 26.51], [-6.95, -11.34, 25.31], [-3.0, -2.28, 24.97], [-0.94, -0.81, 24.64], [-5.04, -9.86, 23.5], [-3.07, -0.79, 23.12], [-2.11, -3.33, 22.78], [-0.95, -0.8, 22.06], [-6.14, -10.62, 21.23], [-3.12, -1.79, 20.88], [-1.43, -2.11, 18.82], [-5.9, -9.09, 19.26], [-4.35, -10.94, 19.72], [-1.66, -4.83, 30.84], [-5.98, -3.11, 30.64], [-4.95, -5.41, 30.28], [-6.96, -6.84, 29.07], [-5.97, -1.52, 28.71], [-6.97, -3.8, 28.35], [-5.02, -5.26, 27.19], [-5.99, -7.59, 26.83], [-5.01, -2.31, 26.51], [-6.95, -3.75, 25.31], [-6.0, -6.07, 24.97], [-3.95, -4.6, 24.64], [-5.03, -2.3, 23.33], [-5.93, -4.53, 23.0], [-4.86, -6.7, 22.75], [-4.34, -4.7, 20.61], [-6.1, -2.98, 21.03], [-6.67, -5.69, 20.87], [-4.48, -7.19, 18.97], [-5.18, -0.67, 20.5], [-4.59, -2.5, 18.87], [-4.67, -8.62, 30.84], [-2.98, -6.91, 30.64], [-7.95, -9.21, 30.28], [-3.96, -10.64, 29.07], [-2.97, -5.32, 28.71], [-3.97, -7.59, 28.35], [-8.02, -9.06, 27.19], [-8.99, -11.39, 26.83], [-2.01, -6.11, 26.51], [-3.95, -7.55, 25.31], [-3.0, -9.87, 24.97], [-6.95, -8.4, 24.64], [-1.98, -6.05, 23.42], [-2.98, -8.29, 23.1], [-8.01, -10.57, 22.79], [-6.95, -8.27, 21.62], [-2.9, -6.7, 20.99], [-4.28, -8.78, 21.13], [-8.14, -9.77, 19.62], [-2.16, -3.97, 20.17], [-7.52, -7.27, 18.88]], "relaxed_positions_A": [[-6.01, -3.43, 7.56], [-4.5, -1.95, 7.79], [-4.51, -4.72, 8.48], [-6.0, -0.68, 8.9], [-6.0, -2.85, 9.6], [-6.01, -5.06, 10.13], [-4.5, -1.0, 10.58], [-4.5, -3.87, 11.38], [-6.0, -2.21, 11.77], [-6.0, -5.69, 12.38], [-6.01, -3.48, 13.0], [-4.51, -1.82, 13.4], [-4.51, -4.7, 14.15], [-6.02, -0.62, 14.61], [-6.03, -2.86, 15.16], [-6.02, -5.07, 15.82], [-4.51, -1.03, 16.25], [-4.49, -3.89, 16.82], [-6.02, -2.33, 17.3], [-6.02, -4.97, 18.36], [-3.0, -3.43, 7.56], [-1.5, -1.95, 7.79], [-1.5, -4.72, 8.48], [-3.0, -0.68, 8.9], [-3.0, -2.85, 9.6], [-3.0, -5.06, 10.13], [-1.5, -1.0, 10.58], [-1.5, -3.87, 11.38], [-3.0, -2.21, 11.77], [-3.0, -5.69, 12.38], [-3.0, -3.48, 13.0], [-1.5, -1.82, 13.4], [-1.5, -4.71, 14.15], [-3.0, -0.61, 14.62], [-3.01, -2.85, 15.17], [-3.0, -5.07, 15.8], [-1.52, -1.02, 16.27], [-1.55, -3.86, 16.84], [-3.03, -2.26, 17.33], [-3.0, -5.32, 18.15], [-6.01, -9.12, 7.56], [-4.5, -7.64, 7.79], [-4.51, -10.41, 8.48], [-6.0, -6.38, 8.9], [-6.0, -8.55, 9.6], [-6.01, -10.76, 10.13], [-4.5, -6.7, 10.58], [-4.5, -9.57, 11.38], [-6.0, -7.91, 11.77], [-6.0, -11.39, 12.38], [-6.0, -9.18, 13.04], [-4.5, -7.54, 13.42], [-4.51, -10.38, 14.25], [-6.0, -6.35, 14.61], [-5.99, -8.55, 15.28], [-5.99, -10.76, 15.97], [-4.51, -6.64, 16.29], [-4.45, -9.55, 17.15], [-5.96, -7.88, 17.41], [-3.22, -0.19, 18.3], [-3.0, -9.12, 7.56], [-7.51, -7.64, 7.79], [-7.51, -10.41, 8.48], [-3.0, -6.38, 8.9], [-3.0, -8.55, 9.6], [-3.0, -10.76, 10.13], [-7.51, -6.7, 10.58], [-7.51, -9.57, 11.38], [-3.0, -7.91, 11.77], [-3.0, -11.39, 12.38], [-3.0, -9.18, 13.04], [-7.5, -7.54, 13.42], [-7.5, -10.37, 14.25], [-3.0, -6.35, 14.61], [-3.0, -8.54, 15.29], [-3.0, -10.74, 15.91], [-7.49, -6.64, 16.28], [-7.49, -9.51, 17.08], [-3.0, -7.79, 17.41], [-5.88, -0.21, 17.98], [-4.65, -0.97, 30.93], [-5.96, -10.66, 30.74], [-1.93, -1.56, 30.37], [-3.94, -2.99, 29.16], [-5.96, -9.06, 28.81], [-6.96, -11.34, 28.45], [-2.0, -1.4, 27.29], [-2.97, -3.73, 26.93], [-4.99, -9.85, 26.61], [-6.93, -11.29, 25.4], [-2.98, -2.22, 25.07], [-0.93, -0.75, 24.73], [-5.03, -9.8, 23.54], [-3.04, -0.75, 23.22], [-2.07, -3.28, 22.87], [-0.92, -0.79, 22.12], [-6.14, -10.63, 21.28], [-3.17, -1.83, 20.98], [-1.45, -2.14, 18.89], [-5.88, -9.08, 19.28], [-4.34, -10.93, 19.79], [-1.64, -4.77, 30.93], [-5.96, -3.06, 30.74], [-4.93, -5.36, 30.37], [-6.95, -6.79, 29.16], [-5.96, -1.47, 28.81], [-6.96, -3.74, 28.45], [-5.0, -5.2, 27.29], [-5.97, -7.53, 26.93], [-4.99, -2.25, 26.61], [-6.93, -3.69, 25.4], [-5.98, -6.02, 25.07], [-3.93, -4.55, 24.73], [-5.01, -2.25, 23.44], [-5.91, -4.5, 23.09], [-4.88, -6.71, 22.85], [-4.33, -4.66, 20.59], [-6.05, -2.96, 21.11], [-6.6, -5.71, 20.97], [-4.52, -7.13, 18.99], [-5.18, -0.64, 20.52], [-4.59, -2.45, 18.9], [-4.65, -8.57, 30.93], [-2.96, -6.86, 30.74], [-7.93, -9.15, 30.37], [-3.94, -10.59, 29.16], [-2.95, -5.26, 28.81], [-3.95, -7.54, 28.45], [-8.0, -9.0, 27.29], [-8.97, -11.33, 26.93], [-1.99, -6.05, 26.61], [-3.93, -7.49, 25.4], [-2.98, -9.82, 25.07], [-6.93, -8.35, 24.73], [-1.98, -6.0, 23.5], [-2.96, -8.25, 23.16], [-8.0, -10.56, 22.87], [-6.95, -8.27, 21.68], [-2.87, -6.62, 21.02], [-4.23, -8.73, 21.14], [-8.1, -9.78, 19.65], [-2.11, -4.0, 20.29], [-7.49, -7.25, 18.9]], "largest_force_eV_per_A": 0.04}, "notes_on_the_results": {"warnings": ["The joined cell has rearranged, moving an atom of Cu in CuAl₂ by 1.8 Å, and another search could end elsewhere."]}, "run_times": ["structure search with the learned potential PET-MAD and D3 (143 atoms): 515 s on 16 vCPUs (AMD EPYC).", "r²SCAN+rVV10 relaxation of a slab in our DFT code, 7 runs (63 to 143 atoms): 65 to 913 s each on 16 vCPUs (AMD EPYC, Intel Xeon).", "r²SCAN+rVV10 single point of a slab in our DFT code, 7 runs (63 to 143 atoms): 34 to 1,030 s each on 16 vCPUs (AMD EPYC, Intel Xeon)."]}